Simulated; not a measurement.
{"formula": "Cs4(O2)F3", "space_group": "C2/c", "property": "effective masses", "method": {"name": "r²SCAN+rVV10 without spin–orbit coupling or phonons, as the bare bands' conductivity masses, averaged over each edge's carriers at 300 K", "program": "The DFT code and BoltzTraP2 26.3.1"}, "notes": ["A carrier's mass is the harmonic mean over directions.", "The distance to the next band is the least at one k-point, among the states within 0.1 eV of the edge.", "A density-of-states mass is that of one band with both spins which would hold as many carriers.", "The moments are held in their order, which a real crystal may have lost at 300 K. Another order, even of nearly the same energy, can halve or double a heavy mass.", "Values are capped at 50 mₑ. A heavier mass is only rough, and the interpolation's noise can make it far too light.", "Coordinates of k are in the reciprocal axes of the conventional cell.", "The remaining notes are on the crystal's structure and ground state.", "Where the moments lie on non-metals, the gap in r²SCAN+rVV10 can be far narrower than a hybrid functional's.", "r²SCAN+rVV10 can choose the wrong magnetic order, or give one to a crystal that really has none."], "caution": "Some of these results are doubtful; see the notes after them.", "values": {"electron_mass_mₑ": 22, "electron_masses_by_direction_mₑ": {"at 8° from the normal to the bc plane": 9.9, "along b": "over 50", "at 8° from c": "over 50"}, "electron_density_of_states_mass_mₑ": 10, "effective_density_of_conduction_states_at_300_K_per_cm3": 8.2e+20, "conduction_bottom_at": "zone-boundary point k = (1, 0, 0)", "distance_to_the_next_conduction_band_of_its_spin_eV": 0.0, "distance_to_the_conduction_bottom_of_the_other_spin_eV": 2.72, "hole_mass_mₑ": 23, "hole_masses_by_direction_mₑ": {"at 10° from the normal to the bc plane": 9.8, "at 10° from c": "over 50", "along b": "over 50"}, "hole_density_of_states_mass_mₑ": 12, "effective_density_of_valence_states_at_300_K_per_cm3": 9.9e+20, "valence_top_at": "Γ", "distance_to_the_next_valence_band_of_its_spin_eV": 0.0, "distance_to_the_valence_top_of_the_other_spin_eV": 0.45}, "structure": {"cell": {"a": 14.077, "b": 8.763, "c": 7.72, "beta": 110.39}, "sites": [["Cs", "8f", -0.0083, 0.259, -0.0095], ["Cs", "8f", 0.2743, 0.4397, 0.6949], ["O", "8f", 0.2004, 0.2458, 0.954], ["F", "4e", 0, 1.0099, 0.25], ["F", "8f", 0.1411, 0.3691, 0.3261]], "relaxed_in": "r²SCAN+rVV10", "starting_structure": "a calculated one from the Alexandria database"}, "ground_state": {"method": "r²SCAN+rVV10", "program": "dft", "energy_above_hull_meV_per_atom": 58, "magnetic_order": "ferromagnetic", "kind_of_order_is_decided_in_this_method": false}, "notes_on_the_results": {"notes": ["Electrons, whose edge lies at the zone-boundary point k = (1, 0, 0): 9.86 mₑ at 8° from the normal to the bc plane, 58 along b and 67 at 8° from c, with a harmonic mean of 22.4. Their density-of-states mass, that of one band with both spins which would hold as many carriers as all their valleys do, is 10.2 mₑ. At the edge's own wavevector, the next band of its spin lies 0.10 eV higher. Among the states within 0.1 eV of the edge, that vertical distance falls to zero. The other spin's edge lies about 2.72 eV higher.", "Holes, whose edge lies at Γ: 9.84 mₑ at 10° from the normal to the bc plane, 72 at 10° from c and 82 along b, with a harmonic mean of 23.5. Their density-of-states mass, that of one band with both spins which would hold as many carriers as all their valleys do, is 11.6 mₑ. At the edge's own wavevector, the next band of its spin lies 0.11 eV lower. Among the states within 0.1 eV of the edge, that vertical distance falls to zero. The other spin's edge lies about 0.45 eV lower.", "The gap of these bands, 0.89 eV, is well under HSE06's, 2.62, so their edges may be other states than the real ones, or have other shapes.", "The interpolation failed our checks on a uniform k-mesh of 135 points, so these masses are from one of 392, with any finer points near the band edges.", "The remaining notes are on the crystal's structure and ground state.", "The magnetic order is undecided, since the lowest states are too close to rank with confidence.", "The gap depends on the order: in r²SCAN+rVV10 and on the same k-points, another state, with opposed spins and no net moment, has a gap that is 0.08 eV wider."], "on_the_method": {"known_error": "We have no test on magnets or on bands as narrow as its electrons' and holes', whose masses depend strongly on the functional, and whose real carriers often hop as small polarons."}}, "run_times": {"this_property": ["r²SCAN+rVV10 single point with band energies, 12 runs (18 atoms, 96 k-points, spin-polarised): from 12 s (bands at 1 k-point) to 2.2 min (bands at 320 k-points) on 16 vCPUs, summing to 11 min.", "BoltzTraP2, band interpolation and Boltzmann transport, 2 runs (18 atoms, 6 bands): 6 s (236 irreducible k-points) and 10 s (553 irreducible k-points) on 4 vCPUs (Intel Xeon).", "Together these used 2.9 vCPU-hours."]}}